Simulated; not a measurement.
{"formula": "PdTeSe", "space_group": "Pmn2_1", "property": "plasma frequency and Fermi velocity", "method": {"name": "r²SCAN", "program": "The DFT code and BoltzTraP2 26.3.1", "known_error": "In our tests on 28 metals, its plasma frequencies missed the measured ones by 13% in the median and were mostly too high, most of all in the magnets Fe and FeSn, at 1.7 and 2.6 times the measured."}, "notes": ["BoltzTraP2 interpolated the bands from 240 irreducible k-points. The sums over the Fermi surface are at 300 K, without spin–orbit coupling. The plasma frequency is Drude's, unscreened. All electrons are taken to have one mean free path λ, which isn't calculated. Correlations that make electrons heavier are left out."], "caution": "The crystal's structure or ground state is in some doubt; see the notes after the results.", "values": {"plasma_frequency_eV": 3.63, "rms_fermi_velocity_1e5_m_per_s": 5.23, "resistivity_times_mean_free_path_1e-16_ohm_m2": 21.3, "lowest_plasma_frequency_eV": 2.68, "highest_plasma_frequency_eV": 4.05, "resistivity_times_mean_free_path_along_best_axis_1e-16_ohm_m2": 16.9, "resistivity_times_mean_free_path_along_worst_axis_1e-16_ohm_m2": 35.2}, "structure": {"cell": {"a": 4.019, "b": 5.236, "c": 6.659}, "sites": [["Pd", "2a", 0, 0.2411, 0], ["Te", "2a", 0, 0.4519, 0.379], ["Se", "2a", 0, 0.05, 0.6159]], "relaxed_in": "r²SCAN", "starting_structure": "a calculated one from the Alexandria database"}, "ground_state": {"method": "r²SCAN", "program": "dft", "energy_above_hull_meV_per_atom": 46, "magnetic_order": "none"}, "notes_on_the_results": {"notes": ["The plasma frequency is 4.05 eV along a, 3.98 along c and 2.68 along b, with a root mean square of 3.63. On their own k-mesh, these sums have 0.43 states per eV and atom at the Fermi level.", "The resistivity times λ is 16.9 × 10⁻¹⁶ Ω m² along c, 18.9 along a and 35.2 along b, with a harmonic mean of 21.3.", "The remaining notes are on the crystal's structure and ground state.", "Another structure of this formula, one from the Materials Project in space group P3m1, lies 39 meV per atom below the crystal."]}, "run_times": {"this_property": ["r²SCAN single point with band energies (6 atoms, 320 k-points, bands at 105 k-points): 35 s on 4 vCPUs (Intel Xeon).", "r²SCAN single point with band energies, 2 runs (6 atoms, 320 k-points): 22 s (bands at 240 k-points) and 43 s (bands at 320 k-points) on 16 vCPUs (Intel Xeon).", "BoltzTraP2, band interpolation and Boltzmann transport, 2 runs (6 atoms, 4 bands): 5 s (105 irreducible k-points) and 5 s (240 irreducible k-points) on 4 vCPUs (AMD EPYC).", "Together these used 20 vCPU-minutes."]}}